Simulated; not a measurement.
{"formula": "RbK2PdF5", "space_group": "P4/mbm", "property": "band gap", "method": {"name": "HSE06, without phonons or spin–orbit coupling, but for the values that name the coupling", "program": "dft", "known_error": "We have no test on such crystals, and in our tests on nine compounds of Pd, Pt or Ir without moments, none an oxide, fluoride or chloride, HSE06 missed the measured gap by 0.3 eV on average, either way."}, "notes": ["If this gap lies between the filled and the empty d levels of Pd, excitations within that shell can absorb light far below it.", "The change that spin–orbit coupling makes to the gap is from HSE06 made self-consistent with it."], "structure": {"cell": {"a": 7.154, "c": 6.215}, "sites": [["Rb", "2a", 0, 0, 0], ["K", "4h", 0.1725, 0.6725, 0.5], ["Pd", "2d", 0, 0.5, 0], ["F", "2b", 0, 0, 0.5], ["F", "8k", 0.363, 0.863, 0.2224]], "relaxed_in": "r²SCAN", "starting_structure": "a calculated one from the Materials Project"}, "values": {"band_gap_eV": 4.7, "gap_type": "direct", "valence_top_at": "A", "conduction_bottom_at": "A", "least_direct_gap_eV": 4.7, "band_gap_with_spin_orbit_eV": 4.62, "least_direct_gap_with_spin_orbit_eV": 4.62}, "ground_state": {"method": "r²SCAN", "program": "dft", "energy_above_hull_meV_per_atom": 0, "band_gap_eV": 2.79, "magnetic_order": "none"}, "notes_on_the_results": {"notes": ["The conduction bands are as low at R, to within 0.01 eV."]}, "run_times": {"this_property": ["HSE06 single point with band energies, 2 runs (18 atoms): 28 s (3×3×3 k-mesh, bands at 5 k-points) and 32 s (36 k-points, bands at 4 k-points) on 16 vCPUs (AMD EPYC).", "r²SCAN+SOC single point with band energies (18 atoms, 24 k-points, with a search for the band edges over many further k-points): 13 s on 16 vCPUs (AMD EPYC).", "HSE06+SOC single point with band energies (18 atoms, 3×3×3 k-mesh, bands at 4 k-points): 91 s on 32 vCPUs (AMD EPYC).", "Together these used 68 vCPU-minutes."]}}